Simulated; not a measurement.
{"formula": "KYbSiS4", "space_group": "P2_1", "property": "relaxed structure and ground state", "method": {"name": "r²SCAN0", "program": "dft", "in_general": "The crystal is relaxed with density functional theory in a plane-wave PAW code, using r²SCAN0, a hybrid of r²SCAN with a quarter of exact exchange, with spin. DFT starts from a learned potential's guess (PET-MAD or PET-OMat) where that lies near the starting structure, and from the starting structure too where the guess goes far. A few collinear magnetic orders are tried wherever a moment survives, and the relaxation keeps the starting symmetry unless such an order lowers it. All this is at 0 K, for perfectly ordered crystals, without zero-point energy, spin–orbit coupling, a Hubbard U or long-range dispersion forces. Here r²SCAN relaxes each crystal first and searches its magnetic orders. r²SCAN0 then relaxes it again on a coarser k-mesh, and its energy is corrected to the usual mesh by the change that r²SCAN shows between the two. In HSE06, where we tested it, that leaves an error of about 2 meV per atom in an insulator, and up to 20 in a metal. Where both functionals give a crystal no moments and a gap of over 0.15 eV, and r²SCAN shows that the coarser mesh displaces its structure, that is corrected in the same way."}, "notes": ["Yb's 4f electrons are in the valence. Functionals often place such levels poorly, and we haven't tested r²SCAN0 on them."], "structure": {"cell": {"a": 6.34, "b": 6.569, "c": 8.551, "beta": 107.37}, "sites": [["K", "2a", 0.234, 0, 0.4359], ["Yb", "2a", 0.2687, 0.9758, 0.9495], ["Si", "2a", 0.2775, 0.5164, 0.1721], ["S", "2a", 0.0736, 0.5735, 0.9316], ["S", "2a", 0.0791, 0.516, 0.3281], ["S", "2a", 0.4798, 0.2476, 0.7825], ["S", "2a", 0.4752, 0.2513, 0.1966]], "relaxed_in": "r²SCAN0", "starting_structure": "a measured one from the Crystallography Open Database", "before_relaxation": {"space_group": "P2_1", "cell": {"a": 6.316, "b": 6.557, "c": 8.571, "beta": 108.09}, "sites": [["K", "2a", 0.2301, 0, 0.4358], ["Yb", "2a", 0.2693, 0.9786, 0.9505], ["Si", "2a", 0.2821, 0.5157, 0.174], ["S", "2a", 0.0746, 0.5715, 0.931], ["S", "2a", 0.0833, 0.5148, 0.3298], ["S", "2a", 0.4751, 0.2507, 0.7815], ["S", "2a", 0.4825, 0.2515, 0.2002]]}}, "values": {"volume_Å3_per_atom": 24.28, "density_g_per_cm3": 3.6, "formation_energy_eV_per_atom": -1.651, "band_gap_eV": 3.79, "least_direct_gap_eV": 3.79, "magnetic_order": "antiferromagnetic", "net_spin_moment_μB_per_formula_unit": 0.0, "largest_atomic_spin_moment_μB": 0.99}, "measured": ["Measured at 298 K: a = 6.316 Å, b = 6.557 Å, c = 8.571 Å and β = 108.09° (Zeitschrift für Kristallographie - New Crystal Structures 220, 293, 2005; COD 8102900). The relaxed volume is 0.7% larger. In the measured cell, the relaxed fractional coordinates put every atom within 0.05 Å of its measured place."], "notes_on_the_results": {"notes": ["Relaxed KYbSiS₄: space group P2_1, 14 atoms in the primitive cell, 24.28 Å³ per atom, 3.60 g/cm³", "Neighbours: K has 8 S at 3.20 to 3.57 Å [1 more S at 4.22 Å]. Yb has 7 S at 2.73 to 2.90 Å. Si has 4 S (1 at 2.09, 2 at 2.11 and 1 at 2.12 Å) [SiS₄ tetrahedron, angles 101 to 115°]. S1 has 1 Si at 2.11 Å, 2 Yb at 2.73 and 2.90 Å and 1 K at 3.20 Å. S2 has 1 Si at 2.09 Å, 1 Yb at 2.73 Å and 3 K (1 at 3.23, 1 at 3.37 and 1 at 3.57 Å). S3 and S4 have 1 Si at 2.11 to 2.12 Å, 2 Yb at 2.75 to 2.86 Å and 2 K at 3.33 to 3.53 Å. The shortest Yb–Si distance is 3.32 Å and K–Si 3.83 Å.", "DFT ends in this structure both from the starting structure and from a learned potential's guess.", "Formation energy: −1.651 eV per atom, from bcc K (space group Im-3m), fcc Yb (space group Fm-3m), Si (space group Fd-3m) and orthorhombic S₈ (space group Fddd).", "Magnetism: antiferromagnetic, with no net moment. Spins are opposed in half of the Yb–Yb pairs at 4.32 Å and in half at 4.99 Å. The spins form (011) layers 2.0 to 3.1 Å apart, two up and two down. The moments within atomic spheres, whose radii are about 0.4 of each atom's shortest bond and so grow with it, are Yb ±0.99 μB. r²SCAN searched the magnetic orders from 11 collinear starts, and its best with opposed spins was then relaxed in r²SCAN0, as were parallel spins. In r²SCAN0 it lies 0.1 meV per Yb below them, which is too little to rank them. In r²SCAN itself, the best order with opposed spins lies 3.2 meV per Yb below parallel spins.", "r²SCAN had relaxed the crystal to 24.66 Å³ per atom.", "Band gap (r²SCAN0): 3.79 eV, direct. That is in the zone of the magnetic cell, which is twice as large as the crystal's primitive cell and folds its bands. On this structure r²SCAN's gap is 0.23 eV, and direct."]}, "run_times": {"this_calculation": ["r²SCAN single point, 9 runs (14 atoms): from 13 s (36 k-points, light settings) to 2.2 min (30 k-points, spin-polarised) on 4 vCPUs, summing to 10 min.", "r²SCAN single point, 20 runs (spin-polarised): from 17 s (14 atoms, 36 k-points, light settings) to 2.0 min (28 atoms, 63 k-points) on 16 vCPUs, summing to 18 min.", "r²SCAN relaxation, 3 runs (14 atoms, spin-polarised): from 53 s (30 k-points, 5 steps) to 8.3 min (120 k-points, 16 steps) on 16 vCPUs (AMD EPYC), summing to 10 min.", "r²SCAN0 single point, 2 runs (28 atoms, spin-polarised): 11 min (12 k-points) and 52 min (15 k-points) on 32 vCPUs.", "r²SCAN0 single point (14 atoms, 30 k-points, spin-polarised): 33 min on 16 vCPUs (Intel Xeon).", "r²SCAN0 relaxation (28 atoms, 15 k-points, spin-polarised, 7 steps): 3.1 h on 32 vCPUs (Intel Xeon).", "r²SCAN0 relaxation (14 atoms, 30 k-points, spin-polarised, 7 steps): 77 min on 16 vCPUs (AMD EPYC).", "r²SCAN single point with band energies, 2 runs (28 atoms, 72 k-points, spin-polarised): 3.1 min (bands at 53 k-points) and 4.9 min (bands at 159 k-points) on 16 vCPUs (AMD EPYC).", "r²SCAN0 single point with band energies (28 atoms, 12 k-points, bands at 4 k-points, spin-polarised): 23 min on 32 vCPUs (AMD EPYC).", "Together these used 183 vCPU-hours."]}}